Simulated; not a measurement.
{"formula": "ZrTiPdIn", "space_group": "P4mm", "property": "magnetic ordering temperature, exchange couplings and magnons", "method": {"name": "r²SCAN linear response, with a classical Monte Carlo", "program": "The DFT code and UppASD 6.0.2"}, "notes": ["The spins are turned slightly, with all the electrons free to relax, and the energy is mapped on E = −Σ J e·e over pairs of unit vectors, so a positive J favours parallel spins.", "The Curie–Weiss temperature is much rougher than an ordering temperature, and can have the wrong sign where couplings compete.", "A coupling's neighbours are the number of such pairs that an atom of its first site has, on average.", "The remaining notes are on the crystal's structure and ground state.", "r²SCAN can give a metal moments that are too large, or that the real one lacks, and can choose the wrong order."], "caution": "Some of these results are doubtful; see the notes after them.", "values": {"curie_temperature_K": 131, "mean_field_temperature_K": 222, "curie_weiss_temperature_K": 222, "model_keeps_the_order": true, "magnon_bandwidth_meV": 306, "mean_spins_with_what_they_induce_μB": {"Ti": 0.78}, "chief_couplings": [{"pair": "Ti–Ti", "distance_Å": 3.05, "neighbours": 4, "J_meV": 16.0}, {"pair": "Ti–Ti", "distance_Å": 4.31, "neighbours": 4, "J_meV": -2.4}, {"pair": "Ti–Ti", "distance_Å": 6.1, "neighbours": 4, "J_meV": 1.8}, {"pair": "Ti–Ti", "distance_Å": 6.82, "neighbours": 8, "J_meV": -1.1}, {"pair": "Ti–Ti", "distance_Å": 8.06, "neighbours": 2, "J_meV": 1.3}, {"pair": "Ti–Ti", "distance_Å": 8.62, "neighbours": 4, "J_meV": 0.8}, {"pair": "Ti–Ti", "distance_Å": 8.62, "neighbours": 8, "J_meV": -0.4}]}, "structure": {"cell": {"a": 3.05, "c": 8.056}, "sites": [["Zr", "1a", 0, 0, 0], ["Ti", "1a", 0, 0, 0.4516], ["Pd", "1b", 0.5, 0.5, 0.2457], ["In", "1b", 0.5, 0.5, 0.7149]], "relaxed_in": "r²SCAN", "starting_structure": "a calculated one from the Alexandria database"}, "ground_state": {"method": "r²SCAN", "program": "dft", "energy_above_hull_meV_per_atom": 105, "magnetic_order": "ferromagnetic", "kind_of_order_is_decided_in_this_method": false}, "notes_on_the_results": {"notes": ["In this calculation it is a metal. The moment on Zr (0.10 μB) counts as induced, and not as a spin. Induced moments are by Hirshfeld's partitioning.", "All of one atom's couplings add up to: Ti +57.5 meV. The model fades them out between 12 and 24 Å, and each sum is of the faded ones, though the chief couplings are given whole.", "In the model this order is stable against every small turn, so no spiral, canting or other order lies lower.", "Moments this small change their size as they turn, which the model leaves out, so the temperatures may be wrong by a factor of two or more. Couplings that oppose this order cancel 35% of those that favour it. The Monte Carlo's figure is sensitive to errors in that share.", "The magnons are from linear spin-wave theory without anisotropy, and the stiffness D of ħω = Dq² is 437 meV Å². That is an exchange stiffness A of 1.8 pJ/m. But the long waves depend too much on distant couplings for that to be given as a value. The higher magnons would be broadened by the electrons' spin flips. The model holds these small moments at a fixed size, so its magnons may be far off.", "The response is on a k-mesh of 1,152 points, with a smearing of 0.1 eV.", "A metal's distant couplings converge slowly. In our test on 142 metals of up to 16 atoms, by the force theorem, a k-mesh 1.5 times as fine, with the couplings faded out by 36 Å, changed the mean-field temperature by a median 1%. It changed those stiffnesses and magnon speeds that we would give as values by a median 3%, and one in ten by over 14%, and it reversed the order's stability against small turns in 9 of the metals.", "The remaining notes are on the crystal's structure and ground state.", "The magnetic order is undecided, since the lowest states are too close to rank with confidence."]}, "run_times": {"this_property": ["r²SCAN single point (4 atoms, 196 k-points, spin-polarised, light settings): 12 s on 4 vCPUs (Intel Xeon).", "r²SCAN single point with exchange couplings (4 atoms, 1,152 k-points, spin-polarised): 6.9 min on 4 vCPUs (Intel Xeon).", "UppASD, classical Heisenberg Monte Carlo temperature scan with the model's ground state and spin waves (1 spin and 382 couplings per cell, supercells of some thousands of spins): 5.3 min on 2 vCPUs (AMD EPYC).", "Together these used 39 vCPU-minutes."]}}